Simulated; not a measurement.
{"formula": "Mg2Sn", "space_group": "Fm-3m", "property": "point defect", "of": {"defect": "Al on Mg's site"}, "method": {"name": "HSE06 supercell at one k-point, with the atoms held where r²SCAN left them after a search in PBEsol, and corrected for its size", "program": "VASP 6.6.1, with our DFT code for the band gap and the permittivities, our DFT code for the step to the valence-band top, and pydefect 0.10.1 for the correction", "known_error": "Twenty donors' levels were 0.13 eV from measured ones on average, but the eight deeper than 0.1 eV were 0.3 off and the worst 1.2. Any check of this hybrid's levels against measurement, here or in the notes, used r²SCAN's step from the supercell's highest filled level to the valence-band top. None was repeated with the hybrid's own step, which is used here. That step is calculated in our DFT code, and is taken to be the same in VASP."}, "notes": ["Charges from +1 to −1 were calculated, in a supercell of 48 atoms whose images lie 11.7 Å apart. There, at one mean-value k-point, away from Γ, VASP relaxed ten defect structures with PBEsol, and then, with r²SCAN, the best at each charge that the defect held. A relaxation stops, often at its first step in the second functional, once it is predicted to gain under 4 meV more in the first or 8 meV in the second, and that gain is counted. One that runs out of steps may have up to 50 meV left. The size correction (after Kumagai and Oba) uses a static permittivity of 22.", "Only the nearest neighbours are listed, so longer bonds may be left out.", "The values leave out spin–orbit coupling.", "The remaining notes are on the crystal's structure and ground state.", "With spin–orbit coupling a gap in r²SCAN is usually too narrow, so it needn't be nearer the real one than the gap without."], "caution": "Some of these results are doubtful; see the notes after them.", "structure": {"cell": {"a": 6.76}, "sites": [["Mg", "8c", 0.25, 0.25, 0.25], ["Sn", "4a", 0, 0, 0]], "relaxed_in": "r²SCAN", "starting_structure": "a measured one from the Crystallography Open Database"}, "values": {"host_band_gap_eV": 0.2, "stable_charges": [1, 0], "further_charges_may_be_stable": true, "transition_levels": [{"charges": "+1/0", "above_valence_band_eV": null, "below_conduction_band_eV": null}]}, "ground_state": {"method": "r²SCAN", "program": "our DFT code", "energy_above_hull_meV_per_atom": 0, "magnetic_order": "none"}, "notes_on_the_results": {"notes": ["VASP then ran HSE06 on two of the defect's structures and on the perfect cell, with the atoms held. Those are the states that were stable in r²SCAN or might become so, and the hybrid hasn't tested any other charge. The valence-band top is the perfect cell's highest level, moved by HSE06's own step from its k-point to the true top, and the gap of 0.2 eV is HSE06's by our DFT code. The step from the perfect cell's highest filled level to the valence-band top is 0.58 eV, by two HSE06 runs in our DFT code on r²SCAN's structures: the perfect supercell at its one k-point, and the crystal's own cell on a k-mesh. Having only one k-point shifts that level, usually downwards through the exact exchange, and counting the step from it cancels that error.", "A carrier that is widely spread in r²SCAN isn't shown to be localised in the hybrid. In so small a cell its exchange with itself and the size correction then make its level too deep, so that isn't settled.", "As the Fermi level rises through the gap, the defect's charge goes from +1 to 0. (+1/0) isn't settled, and came out 0.01 eV above the valence-band top and 0.19 eV below the conduction-band bottom. No negative state was found to be stable in the gap.", "Counting from the valence-band top, the study from r²SCAN's energies, in the same gap, has (+1/0) shallow, under 0.01 eV from the conduction-band bottom by a hydrogen-like model.", "At a charge of +1, it has 4 Sn at 2.84 Å and 6 Mg at 3.41 Å, where Mg had 4 Sn at 2.93 Å and 6 Mg at 3.38 Å. At a charge of 0, with one unpaired electron, it has 4 Sn at 2.85 Å and 6 Mg at 3.41 Å, where Mg had 4 Sn at 2.93 Å and 6 Mg at 3.38 Å.", "At a charge of −1 the extra electrons spread widely from each of the search's usual starting structures that settled in PBEsol, whose conduction band lies too low. So four distorted starting structures were relaxed again at a k-point where that band lies 0.54 eV higher. None gave a settled structure with those electrons localised in the gap. A DX centre isn't ruled out.", "The remaining notes are on the crystal's structure and ground state.", "In r²SCAN, a gap as narrow as this crystal's is often half the real one, or less."]}, "run_times": {"this_property": ["Our DFT code, r²SCAN single point (3 atoms, 5×5×5 k-mesh): 3 s on 4 vCPUs (Intel Xeon 6975P-C).", "Our DFT code, HSE06 single point with band energies (3 atoms, 6×6×6 k-mesh, bands at 2 k-points): 15 s on 16 vCPUs (Intel Xeon).", "Our DFT code, r²SCAN single point with band energies (3 atoms, 6×6×6 k-mesh, bands at 4 k-points): 3 s on 4 vCPUs (AMD EPYC).", "Our DFT code, r²SCAN DFPT Γ-point phonons, permittivity and Born charges with their ground state (3 atoms, 6×6×6 k-mesh, 9×9×9 k-mesh for the density and further k-points of its own for the field's response): 38 s on 4 vCPUs (AMD EPYC).", "pydefect, finite-size charge corrections, 10 runs: 1 to 3 s each on 4 vCPUs (AMD EPYC), summing to 23 s.", "Our DFT code, HSE06 single point of the perfect supercell for the step to the valence-band top (48 atoms, 1 k-point): 18 s on 16 vCPUs (Intel Xeon).", "Our DFT code, HSE06 single point with band edges for the step to the valence-band top (3 atoms, 392 k-points): 9 s on 16 vCPUs (Intel Xeon).", "Its runs, timed or not, include those on the perfect crystal, and the semilocal search for the defect's structures."]}}